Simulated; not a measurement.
{"formula": "Ca2P2Se6", "space_group": "R-3", "property": "electric field gradients and quadrupole couplings", "method": {"name": "r²SCAN+rVV10", "program": "dft", "known_error": "In our tests on 74 crystals, 83 quadrupole couplings of various elements lay typically 10% from the measured ones, and within 25% four times in five, though small ones can be far off."}, "notes": ["The gradients are for atoms at rest. Vzz is the tensor's principal value of largest size. A coupling is the size of eQVzz/h, for the isotope's tabulated quadrupole moment Q (Stone, IAEA, INDC(NDS)-0833, 2021).", "The remaining notes are on the crystal's structure and ground state.", "The gap in r²SCAN+rVV10 is typically 20 to 30% too narrow, by our tests."], "structure": {"cell": {"a": 6.786, "c": 20.154}, "sites": [["Ca", "6c", 0, 0, 0.1834], ["P", "6c", 0, 0, 0.4445], ["Se", "18f", 0.0032, 0.3834, 0.2541]], "relaxed_in": "r²SCAN+rVV10", "starting_structure": "a guess, made by putting other elements into another crystal's structure, and relaxing or resizing it with learned potentials"}, "values": {"sites": {"Ca": {"Vzz_1e21_V_per_m2": 0.007, "asymmetry": 0.0, "Vzz_axis": "along c", "isotope": "43Ca", "quadrupole_coupling_size_MHz": 0.0066, "highest_NQR_line_MHz": 0.0014}, "P": {"Vzz_1e21_V_per_m2": 0.058, "asymmetry": 0.0}, "Se": {"Vzz_1e21_V_per_m2": 47.3, "asymmetry": 0.07}}}, "ground_state": {"method": "r²SCAN+rVV10", "program": "dft", "energy_above_hull_meV_per_atom": 47, "magnetic_order": "none"}, "notes_on_the_results": {"notes": ["The remaining notes are on the crystal's structure and ground state.", "The crystal lies 47 meV per atom above another structure of this formula, a measured one (COD 1536182) in space group P2_1/c."]}, "run_times": {"this_property": ["r²SCAN+rVV10 single point with electric field gradients (10 atoms, 196 k-points): 25 s on 4 vCPUs (AMD EPYC)."]}}